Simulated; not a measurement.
{"formula": "TaIrGe", "space_group": "F-43m", "property": "piezoelectric response", "method": {"name": "r²SCAN, from the Berry phases and stresses of strained cells, the Born charges and the vibrations at Γ, at 0 K", "program": "dft", "known_error": "In our tests of r²SCAN on three crystals like wurtzite, d₃₃ was 2 to 20% from the measured one, and a soft crystal's coefficients, or those whose electrons' and atoms' parts largely cancel, can be much further off."}, "notes": ["The coefficients are the independent ones of one domain, in Voigt's notation, with x along a and y in the plane of a and b. e is for a held strain, and d for a free crystal. Both change sign in the inverted crystal.", "The values leave out spin–orbit coupling.", "The remaining notes are on the crystal's structure and ground state.", "In an intermetallic compound, boride, carbide or silicide of a transition metal, the gap in r²SCAN can be too wide as well as too narrow."], "caution": "Some of these results are doubtful; see the notes after them.", "structure": {"cell": {"a": 5.984}, "sites": [["Ta", "4a", 0, 0, 0], ["Ir", "4c", 0.25, 0.25, 0.25], ["Ge", "4b", 0.5, 0.5, 0.5]], "relaxed_in": "r²SCAN", "starting_structure": "a calculated one from the Alexandria database"}, "values": {"largest_longitudinal_e_C_per_m2": 0.01, "largest_longitudinal_d_pC_per_N": 0.0, "largest_shear_d_pC_per_N": 0.1, "size_of_hydrostatic_d_pC_per_N": 0.0, "largest_longitudinal_g_mV_m_per_N": 0.2, "largest_thickness_coupling_k2_percent": 0.0, "largest_shear_thickness_coupling_k2_percent": 0.0, "largest_clamped_film_e31f_C_per_m2": 0.01, "largest_harvesting_figure_GPa": 0.0, "e_C_per_m2": {"e14": 0.01}, "d_pC_per_N": {"d14": 0.1}, "elastic_constants_GPa": {"C11": 300, "C12": 175, "C44": 106}}, "ground_state": {"method": "r²SCAN", "program": "dft", "energy_above_hull_meV_per_atom": 0, "magnetic_order": "none"}, "notes_on_the_results": {"notes": ["The longitudinal e is largest in size along [111], at +0.01 C/m². Of that, −0.52 comes from the electrons with the atoms held, and +0.53 from the atoms' shifts, to which the vibration at 180 cm⁻¹ (53% Ta, 35% Ge and 12% Ir, by kinetic energy) gives +0.87.", "A plate's most nearly longitudinal thickness vibration has a coupling k² of under 0.1%, however the plate is cut. A shear thickness vibration's k² is under 0.1% in any cut.", "In a film that its substrate holds in the plane, the transverse coefficient e₃₁,f, which is the charge on its faces for a stretch in the plane, is up to 0.01 C/m² in size, with the film's normal along (x, y, z) = (0.54, 0.54, 0.64). The harvesting figure e₃₁,f²/ε is under 0.1 GPa.", "In size, the largest longitudinal d is 0.0 pC/N, along [111]. The largest voltage coefficient g of a plate with electrodes on its faces, which is d over the free crystal's permittivity, both along its normal, is 0.2 mV m/N, along [111]. The largest shear coefficient of any cut is 0.1 pC/N in size, with the field along [001], and the shear in the plane normal to the field. The crystal isn't polar, so an equal pressure on all sides gives no polarisation.", "No total e here reaches 0.1 C/m², and two programs' values can differ by 0.02 C/m², so e and the figures that follow from it are rough."]}, "run_times": {"this_property": ["r²SCAN DFPT Γ-point phonons, permittivity and Born charges with their ground state (3 atoms, 7×7×7 k-mesh, further k-points of its own for the field's response): 29 s on 4 vCPUs (Intel Xeon).", "r²SCAN single point with Berry-phase polarisation, 3 runs (3 atoms, 8×8×8 k-mesh): 7 to 11 s each on 4 vCPUs (Intel Xeon), summing to 29 s.", "Together these used 3.9 vCPU-minutes."]}}